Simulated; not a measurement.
{"fragment": "TiF3", "formula": "TiF3", "covered_by": "Si*, 12 in the cell, or 8.8 a nm²", "face": "C54-TiSi₂(111)", "about": "Part of a network of reactions for the thermal atomic layer deposition of TiSi2 on itself. The slab was cut from the crystal at rev-vdW-DF2's lattice (a = 4.805, b = 8.267, c = 8.541 Å), and is 6.9 Å thick, with its lowest 42% of atoms held and Si outermost. In rev-vdW-DF2 it had the lowest surface energy of 26 endings of 9 low-index faces that aren't polar, each in its smallest cell, at chemical potentials midway between those of the film's equilibria with its two neighbouring solids. In rev-vdW-DF2's tests of this slab with Cl, CO and an adatom, a finer k-mesh than the energies' moved an energy of adsorption by up to 0.01 eV (1.1%), a wider cell (where the site was the same) by 0.006 eV (0.5%), and more held layers by 0.04 eV (3.5%), where the percentages are of those energies' mean size. The film is taken to be this form of the crystal, though it may grow in another, or be amorphous.", "method": "Plane-wave PAW DFT in our DFT code. rev-vdW-DF2 made the structures and vibrations, from starts that learned potentials proposed, and r²SCAN+rVV10, optB88-vdW and RPBE are single points on those structures. optB88-vdW is close kin to rev-vdW-DF2, so their agreement shows little. RPBE has no dispersion, so it binds large fragments too weakly, to the slab and to each other. A star marks what is adsorbed. Energies are electronic, with no zero-point energy unless they say so. PET-MAD ran with D3 dispersion. The slab is Ti24Si48, with its lowest 30 atoms held, in a cell of 1.36 nm² by 25 Å, with a dipole correction. Its k-mesh is 2×2 shifted for structures and 3×3 for energies, which are extrapolated from a Gaussian smearing of 0.2 eV. Each energy had a search for lower electronic states. rev-vdW-DF2's also tested for a magnet, and the other methods have spin only where it found one. In a bond or a structure the slab's atoms are marked (s) and the layer's (l), and z is from the slab's highest atom under the layer alone. Atoms count as bonded within 1.22 times the sum of their covalent radii plus 0.1 Å, and hollows of different stacking aren't told apart. Wavenumbers are with the slab held still, so by the reduced mass the stretch of a bond to one of its atoms is too low, by up to about half where that atom is much the lighter. The layer is held still too, so the stretch of a heavy atom's bond to one of its light atoms can be several times too low. The layer serves as the surface. Its atoms stay near their places in the lowest arrangement found in which all touch the slab, and none of the slab's moves by over about 1.8 Å. Each energy is taken against that layer alone. Whatever the equation names is added to the whole layer. Whether such a layer would form, or last at a process's temperature, isn't tested here.", "the_layer_alone_in_rev-vdW-DF2": {"copies_by_their_bonds": {"Si to 4 Si and 2 Ti": 6, "Si to 2 Si and 1 Ti": 6}, "contacts_of_bonding_length_between_copies": {"Si–Si": 12}, "it_rebuilds_the_face": "It moves atoms of the slab by up to about 1.2 Å."}, "known_errors": ["Against 9 binding energies of H, O and small molecules on Ru, Rh and Ir, derived from measurements, the mean absolute error was 0.33 eV (29% of the mean size) in rev-vdW-DF2, 0.49 (43%) in r²SCAN+rVV10, 0.33 (29%) in optB88-vdW and 0.29 (25%) in RPBE. In rev-vdW-DF2, all of them were too strong. RPBE's error is mostly that of NH₃ and two alkanes, which it binds too weakly or not at all. In rev-vdW-DF2, 7 differences between them of over 0.2 eV (0.61 on average) were 25% off, and 100% had the right sign. So rev-vdW-DF2 missed our pass mark (0.2 eV and 25%, with differences under 50% off and 85% right in sign). Trends between faces are barely tested. No measured case had a halogen, a precursor or a large ligand, or was on Mo or a compound.", "In all 26 whole reactions that were checked against tabulated enthalpies (of metal halides, carbonyls and RuO₄), all four methods put the way from the gaseous precursor to the film too far uphill, by a mean 1.6 to 1.9 eV a molecule (47% to 57% of the mean size). Their spread doesn't show this error, and how it's shared among the steps is unknown.", "That check is of clean faces. Among spectators only two values were checked, water's binding among O on Ru and CO's barrier to burning among O on Rh (with 0.44 of a layer, against the measured 0.5), and the mean absolute error was 0.18 eV (20% of the mean size) in rev-vdW-DF2, 0.33 (37%) in r²SCAN+rVV10, 0.18 (21%) in optB88-vdW and 0.27 (30%) in RPBE. These are too few for a pass.", "A lower arrangement may exist. A fragment that is no step's reactant has seldom had such a start.", "Of 161 random states and tops on covered faces, a search twice as long from another seed found one lower by over 0.1 eV for 29 (18%), by 1.12 eV at most, and only a higher one for 25. It found one for 1 of the 2 that had none.", "In 14 random cases with no spin in the narrower cells, VASP's r²SCAN+rVV10 gave the saddles' heights over their two ends within 0.008 eV of this program's on average (1.0% of their mean size), and 0.04 eV at worst."], "search": "The learned potential PET-MAD relaxed 112 starts, and then 64 changes to the lowest. Another learned potential relaxed the lowest again, with more starts. DFT relaxed 5 of the proposed structures.", "reaction": "TiF3(g) → TiF3*", "its_energy_eV": {"covered": {"rev-vdW-DF2": -1.63, "r²SCAN+rVV10": -1.68, "optB88-vdW": -1.65, "RPBE": -1.02, "range": "0.66 eV, 44% of their mean size (0.05 eV without RPBE)", "signs": "agree"}, "clean": {"rev-vdW-DF2": -1.77, "r²SCAN+rVV10": -1.78, "optB88-vdW": -1.79, "RPBE": -1.14}}, "rise_from_the_clean_face_eV": {"rev-vdW-DF2": 0.14, "r²SCAN+rVV10": 0.1, "optB88-vdW": 0.14, "RPBE": 0.12, "range": "0.04 eV, 32% of their mean size (0.04 eV without RPBE)", "signs": "agree"}, "in_rev-vdW-DF2": {"bonded": "Ti to 2 Si", "bonded_on_the_clean_face": "Ti to 2 Si and 1 Ti", "bonds_to_the_slab_Å": {"Ti1–Si(l)": [2.71, 2.75]}, "own_bonds_Å": {"Ti1–F2": 1.77, "Ti1–F3": 1.79, "Ti1–F4": 1.78}, "bader_charge_e": 0.17, "bader_charges_e": {"Ti1": 2.04, "F2": -0.6, "F3": -0.64, "F4": -0.62}, "work_function_eV": {"the_layer_alone": 5.03, "with_it": 5.33}, "wavenumbers_cm-1": "32 50 52 105 115 118 185 187 254 644 687 734", "structure_Å": "Ti1 0.00 0.00 2.82; F2 1.12 -0.87 3.88; F3 -1.62 -0.70 3.14; F4 -0.20 1.73 3.18; Si(l) 0.01 -1.03 0.32; Si(l) 2.02 0.61 1.06"}, "run_times": ["a search for a fragment's layers with the learned potential PET-MAD (102 atoms): 2,171 s on 16 vCPUs (AMD EPYC).", "anneals by molecular dynamics, and relaxations with a learned potential, and not DFT (84 atoms): 143 s on one shared H100.", "relaxations with a learned potential, and not DFT, 2 runs (84 to 88 atoms): 1 to 28 s each on one shared H100.", "rev-vdW-DF2 relaxation of a slab in our DFT code, 7 runs (84 to 88 atoms): 62 to 429 s each on 16 vCPUs (AMD EPYC, Intel Xeon).", "rev-vdW-DF2 single point on a slab in our DFT code, with a search for lower electronic states, 4 runs (84 to 88 atoms): 19 to 446 s each on 16 vCPUs (AMD EPYC).", "a search for a fragment's poses with the learned potential PET-MAD (88 atoms): 406 s on 16 vCPUs (AMD EPYC).", "r²SCAN+rVV10 single point on a slab in our DFT code, with a search for lower electronic states, 2 runs (84 to 88 atoms): 125 to 363 s each on 16 vCPUs (AMD EPYC, Intel Xeon).", "optB88-vdW single point on a slab in our DFT code, with a search for lower electronic states, 2 runs (84 to 88 atoms): 47 to 71 s each on 16 vCPUs (AMD EPYC, Intel Xeon).", "RPBE single point on a slab in our DFT code, with a search for lower electronic states, 2 runs (84 to 88 atoms): 31 to 77 s each on 16 vCPUs (AMD EPYC, Intel Xeon).", "rev-vdW-DF2 force constants of an adsorbate by finite differences in our DFT code (88 atoms): 244 s on 16 vCPUs (AMD EPYC)."]}